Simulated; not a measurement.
{"formula": "SrYIO6", "space_group": "P-31c", "property": "electric field gradients and quadrupole couplings", "method": {"name": "r²SCAN", "program": "dft", "known_error": "In our tests on 74 crystals, 83 quadrupole couplings of various elements lay typically 10% from the measured ones, and within 25% four times in five, though small ones can be far off."}, "notes": ["The gradients are for atoms at rest. Vzz is the tensor's principal value of largest size. A coupling is the size of eQVzz/h, for the isotope's tabulated quadrupole moment Q (Stone, IAEA, INDC(NDS)-0833, 2021).", "Spin–orbit coupling is left out, which can move the gradients at and beside I. In our tests it moved some heavy elements' by next to nothing, and Bi's in Bi₂Se₃ by over half.", "The remaining notes are on the crystal's structure and ground state.", "The gap in r²SCAN is typically 20 to 30% too narrow, by our tests."], "values": {"sites": {"Sr": {"Vzz_1e21_V_per_m2": -0.085, "asymmetry": 0.0, "isotope": "87Sr", "quadrupole_coupling_size_MHz": 0.63, "highest_NQR_line_MHz": 0.105}, "Y": {"Vzz_1e21_V_per_m2": 11.5, "asymmetry": 0.0}, "I": {"Vzz_1e21_V_per_m2": 0.91, "asymmetry": 0.0, "Vzz_axis": "along c", "isotope": "127I", "quadrupole_coupling_size_MHz": 15.2, "highest_NQR_line_MHz": 4.56}, "O": {"Vzz_1e21_V_per_m2": 14.0, "asymmetry": 0.09, "isotope": "17O", "quadrupole_coupling_size_MHz": 8.64, "highest_NQR_line_MHz": 2.59}}}, "structure": {"cell": {"a": 5.61, "c": 10.104}, "sites": [["Sr", "2b", 0, 0, 0], ["Y", "2c", "1/3", "2/3", 0.25], ["I", "2d", "2/3", "1/3", 0.25], ["O", "12i", 0.0503, 0.3965, 0.6443]], "relaxed_in": "r²SCAN", "starting_structure": "a calculated one from the Alexandria database"}, "ground_state": {"method": "r²SCAN", "program": "dft", "energy_above_hull_meV_per_atom": 21, "magnetic_order": "none"}, "notes_on_the_results": {"notes": ["By Löwdin's projections, I's p orbital along the axis of Vzz holds 0.82 electrons, and the two across it 0.82 each on average. These counts move charge from anions to cations, so they compare only between sites with like neighbours, and to about 0.03 electron. In our tests an imbalance of under 0.2 electron followed the gradient poorly."]}, "run_times": {"this_property": ["r²SCAN single point with electric field gradients (18 atoms, 196 k-points): 17 s on 4 vCPUs (Intel Xeon).", "r²SCAN single point (18 atoms, 196 k-points): 28 s on 4 vCPUs (Intel Xeon).", "Together these used 3.0 vCPU-minutes."]}}